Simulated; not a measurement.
{"formula": "Tm2MgGe2", "space_group": "P4/mbm", "property": "optical response and colour of a metal", "method": {"name": "r²SCAN", "program": "our DFT code", "known_error": "In our tests on 21 metals, its reflectance near 633 nm missed the measured one by 4 percentage points in the median, but by 19 to 28 in copper, TiN and AuAl₂, and in an earlier test by 38 in VN."}, "notes": ["The spectrum is that of independent particles, without local fields or spin–orbit coupling. The free electrons' damping isn't calculated, but taken as 0.1 eV. The transitions between bands are smeared by 0.1 eV, and their lifetimes, which would smooth peaks and dips, are left out.", "A reflectance is a flat surface's at normal incidence, and the colour is that of its mirror reflection in daylight. They and ε are means over polarisations. The film is free-standing and has that mean ε, and the sunlight is AM1.5G. The sphere is far smaller than the wavelength, and a value for a range is a mean over photon energy.", "The 4f electrons of Tm are held in the core, so every transition from or to them is missing.", "The lowest plasmon is taken as the first energy at which ε₁ rises through zero with an ε₂ under 2, or under 5 if that zero is sharp. The strongest peak of energy loss can lie far higher. Over 8 eV ε₁ often grazes zero, so the plasmon can be many eV wide, and another zero could have counted. Its energy hasn't been tested against measurement.", "The remaining notes are on the crystal's structure and ground state.", "Tm is calculated as trivalent, with its 4f electrons held in the core, so their moment and levels are left out. Its PAW file is pslibrary's, regenerated with an added f projector that was set by agreement with VASP."], "structure": {"cell": {"a": 7.152, "c": 4.169}, "sites": [["Tm", "4g", 0.1774, 0.6774, 0], ["Mg", "2b", 0, 0, 0.5], ["Ge", "4h", 0.376, 0.876, 0.5]], "relaxed_in": "r²SCAN", "starting_structure": "a calculated one from the Materials Project"}, "values": {"unscreened_plasma_energy_of_free_electrons_eV": 2.85, "least_unscreened_plasma_energy_over_polarisations_eV": 2.5, "polarisation_of_plasmon_and_onset": "along c", "lowest_plasmon_eV": 15.22, "interband_onset_eV": null, "reflectance_percent": {"450 nm": 48, "550 nm": 50, "633 nm": 48, "650 nm": 47}, "permittivity_at_633_nm": {"ε1": 12, "ε2": 19}, "interband_ε2": {"0.5 eV": 16, "0.75 eV": 20, "1 eV": 19, "1.25 eV": 14, "1.5 eV": 15, "2 eV": 19, "3 eV": 15, "5 eV": 8.9}, "colour_CIELAB": {"L*": 75, "a*": -2, "b*": 1, "C*": 2}, "sunlight_absorbed_by_an_opaque_piece_percent": 53, "daylight_through_a_10_nm_film_percent": 22, "width_of_hyperbolic_range_eV": 0.0, "absorption_of_a_small_sphere_in_water_um2_per_um3": {"400 to 700 nm": 11, "700 to 1350 nm": 5.2}, "mean_interband_ε2_from_800_to_2500_nm": 17}, "ground_state": {"method": "r²SCAN", "program": "our DFT code", "energy_above_hull_meV_per_atom": 0, "magnetic_order_without_4f_moments": "none"}, "notes_on_the_results": {"notes": ["The free electrons' plasma energy is 2.85 eV (2.5 across c and 3.4 along c). The plasmon is given for light polarised along c, where the crystal conducts best. That polarisation's ε₁ first rises through zero at 0.79 eV, but with an ε₂ of 17 that is too damped to count as a plasmon. The lowest zero that is sharp, or has little loss, is the plasmon at 15.22 eV.", "Up to 8 eV, the mean ε₂ of the transitions between bands has local peaks of 21 at 0.8 eV and 21 at 2.3 eV. For light polarised along c, the ε₂ of the transitions between bands is already over 1 at 0.3 eV, the lowest energy that is looked at, so no onset is given. A clear window, in which it stays under 1 just above the plasmon, is looked for only where the plasmon lies under 5 eV.", "At 633 nm, depending on the polarisation, it reflects 51% across c and 41% along c, a contrast of 9 points by the unrounded values.", "The absorption of a small sphere of it in water has no strong, clear peak between 0.5 and 5 eV, but rises to 61 μm² per μm³ by 5 eV. The sphere's plasmon needs ε₁ near −3.5 and a small ε₂.", "From 2.80 eV to 4.15 eV, ε₁ is negative for one polarisation and positive for another, and that is the widest of several such stretches. But to count as hyperbolic it has to be larger in size than ε₂ in both, and no such range is 0.05 eV wide. Within that stretch it comes nearest at 3.88 eV, where ε is −2.5 + 13i across c and 5.2 + 17i along c."]}, "run_times": {"this_property": ["Our DFT code, r²SCAN single point with independent-particle optics (10 atoms, 252 k-points, 81 empty bands): 19 min on 4 vCPUs (AMD EPYC)."]}}